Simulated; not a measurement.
{"formula": "Zr2Zn2Ga", "space_group": "P4/mbm", "property": "electric field gradients and quadrupole couplings", "method": {"name": "r²SCAN", "program": "dft", "known_error": "In our tests on 74 crystals, 83 quadrupole couplings of various elements lay typically 10% from the measured ones, and within 25% four times in five, though small ones can be far off."}, "notes": ["The gradients are for atoms at rest. Vzz is the tensor's principal value of largest size. A coupling is the size of eQVzz/h, for the isotope's tabulated quadrupole moment Q (Stone, IAEA, INDC(NDS)-0833, 2021)."], "caution": "Some of these results are doubtful; see the notes after them.", "structure": {"cell": {"a": 6.539, "c": 4.18}, "sites": [["Zr", "4g", 0.1691, 0.6691, 0], ["Zn", "4h", 0.3688, 0.8688, 0.5], ["Ga", "2b", 0, 0, 0.5]], "relaxed_in": "r²SCAN", "starting_structure": "a calculated one from the Alexandria database"}, "values": {"sites": {"Zr": {"Vzz_1e21_V_per_m2": -10.3, "asymmetry": 0.37, "isotope": "91Zr", "quadrupole_coupling_size_MHz": 43.8, "highest_NQR_line_MHz": 12.8}, "Zn": {"Vzz_1e21_V_per_m2": -5.39, "asymmetry": 0.73, "isotope": "67Zn", "quadrupole_coupling_size_MHz": 15.9, "highest_NQR_line_MHz": 4.39}, "Ga": {"Vzz_1e21_V_per_m2": 0.56, "asymmetry": 0.0, "Vzz_axis": "along c", "isotope": "69Ga", "quadrupole_coupling_size_MHz": 2.3, "highest_NQR_line_MHz": 1.15}}}, "ground_state": {"method": "r²SCAN", "program": "dft", "energy_above_hull_meV_per_atom": 101, "magnetic_order": "none"}, "notes_on_the_results": {"notes": ["By Löwdin's projections, Ga's p orbital along the axis of Vzz holds 1.00 electrons, and the two across it 1.06 each on average. These counts move charge from anions to cations, so they compare only between sites with like neighbours, and to about 0.03 electron. In our tests an imbalance of under 0.2 electron followed the gradient poorly.", "At Zr and Zn, a coarser mesh of k-points may change the gradient by up to a quarter, or by 0.04 × 10²¹ V/m² where it is small."]}, "run_times": {"this_property": ["r²SCAN single point with electric field gradients (10 atoms, 2,106 k-points): 7 s on 16 vCPUs (AMD EPYC).", "r²SCAN single point with electric field gradients (10 atoms, 1,024 k-points): 47 s on 4 vCPUs (Intel Xeon).", "r²SCAN single point (10 atoms, 504 k-points): 33 s on 4 vCPUs (Intel Xeon).", "Together these used 7.2 vCPU-minutes."]}}